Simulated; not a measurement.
{"formula": "Pd14SbAs", "space_group": "Amm2", "property": "Mössbauer parameters", "of": {"nucleus": "121Sb"}, "method": {"name": "r²SCAN", "program": "dft", "known_error": "In our tests its isomer shifts missed 16 measured ones by 0.5 mm/s on average, and its quadrupole couplings missed 83 measured ones of various elements, three of them Sb's, by 10% in the median."}, "notes": ["The parameters are for atoms at rest. Velocities are for the γ ray of 37.13 keV. The coupling is eQVzz, for the ground level's tabulated quadrupole moment Q of −543 mb (Stone, IAEA, INDC(NDS)-0833, 2021).", "The isomer shift is against InSb, from the density at the nucleus by a straight line that is fitted to the measured shifts of 16 sites. In our tests that line put InSb itself at +0.47 mm/s, and not at zero. How well it ranks similar crystals hasn't been tested.", "Spin–orbit coupling is left out, which can move the gradients at and beside Sb. In our tests it moved some heavy elements' by next to nothing, and Bi's in Bi₂Se₃ by over half."], "caution": "Some of these results are doubtful; see the notes after them.", "structure": {"cell": {"a": 7.43, "b": 8.142, "c": 8.097}, "sites": [["Pd", "2a", 0, 0, 0], ["Pd", "2a", 0, 0, 0.4742], ["Pd", "4c", 0.2266, 0, 0.7349], ["Pd", "4c", 0.2824, 0, 0.2447], ["Pd", "4d", 0, 0.2397, 0.2358], ["Pd", "4e", 0.5, 0.2219, 0.7288], ["Pd", "8f", 0.2535, 0.2498, 0.4844], ["Sb", "2b", 0.5, 0, 0.9796], ["As", "2b", 0.5, 0, 0.4973]], "relaxed_in": "r²SCAN", "starting_structure": "a calculated one from the Alexandria database"}, "values": {"sites": {"Sb": {"isomer_shift_mm_per_s": 1.83, "quadrupole_coupling_mm_per_s": 0.63, "Vzz_1e21_V_per_m2": -1.44, "asymmetry": 0.25, "Vzz_axis": "along a"}}}, "ground_state": {"method": "r²SCAN", "program": "dft", "energy_above_hull_meV_per_atom": 60, "magnetic_order": "none"}, "notes_on_the_results": {"notes": ["At Sb, a coarser mesh of k-points changes the quadrupole coupling by 0.05 mm/s.", "By Löwdin's projections, Sb's valence shell holds 1.52 s and 3.12 p electrons, of which the p orbital along the axis of Vzz holds 1.05 electrons, and the two across it 1.03 each on average. These counts move charge from anions to cations, so they compare only between sites with like neighbours, and to about 0.03 electron. In our tests an imbalance of under 0.2 electron followed the gradient poorly. In a few test crystals an s electron was worth about −19 mm/s of shift, and a p electron +1."]}, "run_times": {"this_property": ["r²SCAN single point with electric field gradients, 2 runs (16 atoms): 25 s (360 k-points) and 1.9 min (768 k-points) on 16 vCPUs.", "r²SCAN single point (16 atoms, 864 k-points): 1.9 min on 16 vCPUs (Intel Xeon).", "Together these used 67 vCPU-minutes."]}}